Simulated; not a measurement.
{"formula": "WFeNi2", "space_group": "I4/mmm", "property": "relaxed structure and formation energy", "method": {"name": "r²SCAN", "program": "dft", "known_error": "On magnetic metals in our tests, it missed measured formation enthalpies by 0.08 eV per atom and volumes by 2% on average. Its competing phases and elements may have used any of our builds. Put on one zero, their energies agreed within 0.13 meV per atom in nine of ten, but about one magnetic run in fifty ended in another state."}, "notes": ["A learned potential took the relaxation's first steps, and DFT finished it. No distortion of lower symmetry was looked for, except any that an order of spins or orbitals brings, so the crystal may be unstable against one.", "The values with spin–orbit coupling rest on a further run, with no atom moved and the spins started along c. All the others leave it out.", "The hull is built from a list of measured and predicted phases of these elements, in the same method. Most of those were relaxed by a learned potential and then loosely by DFT, which in a few left the potential's cell as it was.", "In our tests the cohesive energies of 22 transition metals missed by 0.4 eV per atom on average, and a compound carries its elements' errors in proportion.", "The states at the Fermi level are averaged over about 0.1 eV.", "The formation energy is relative to bcc W, ferromagnetic bcc Fe and ferromagnetic fcc Ni.", "Our list of phases has no other structure of this formula, so none was compared.", "r²SCAN puts the magnetic metals Cr, Fe and Co too low in energy beside many of their compounds, so one that has been made can seem unstable, most of all where that element is among its competing phases. In our tests, the formation energies of CoSb, Co₂P, Zr₂Co, HfCo₂, FeGe, FeSi and Cr₃Si lay about 0.1 to 0.2 eV per atom above measured ones, but those of Pt's alloys with Cr or Fe (CrPt₃, FePt, FePt₃ and Fe₃Pt) lay about as far below.", "r²SCAN can give a metal moments that are too large, or that the real one lacks, and can choose the wrong order."], "values": {"formation_energy_eV_per_atom": 0.065, "energy_above_hull_meV_per_atom": 156, "cohesive_energy_eV_per_atom": 5.42, "band_gap_eV": 0.0, "states_at_fermi_level_per_eV_per_atom": 0.67, "unenhanced_sommerfeld_coefficient_mJ_per_K2_per_mol_of_atoms": 1.57, "density_g_per_cm3": 12.41, "volume_Å3_per_atom": 11.95, "magnetic_order": "ferromagnetic", "kind_of_order_is_decided_in_this_method": true, "net_moment_μB_per_formula_unit": 1.73, "formation_energy_with_spin_orbit_eV_per_atom": 0.072, "band_gap_with_spin_orbit_eV": 0.0, "states_at_fermi_level_with_spin_orbit_per_eV_per_atom": 0.71, "dimensions_of_bonding": 3, "is_polar": false, "nearest_neighbours_Å": {"Ni–Ni": 2.55, "W–Fe": 2.55}, "neighbours": {"W": "4 Fe at 2.55 Å and 8 Ni at 2.57 Å [cuboctahedron]", "Fe": "4 W at 2.55 Å and 8 Ni at 2.57 Å [cuboctahedron]", "Ni": "4 Ni at 2.55 Å, 4 W at 2.57 Å and 4 Fe at 2.57 Å [cuboctahedron]"}, "shortest_distances_of_other_pairs_Å": {"W–W": 3.61, "Fe–Fe": 3.61}, "lowest_mixture_of_other_formulas": [{"formula": "FeNi3", "space_group": "Pm-3m", "share_of_atoms": 0.5, "formation_energy_eV_per_atom": -0.13, "structure_is_from": "the Materials Project"}, {"formula": "FeNi", "space_group": "P4/mmm", "share_of_atoms": 0.25, "formation_energy_eV_per_atom": -0.105, "structure_is_from": "the Materials Project"}, {"formula": "W", "share_of_atoms": 0.25}], "energy_above_that_mixture_meV_per_atom": 156}, "structure": {"cell": {"a": 3.611, "c": 7.33}, "sites": [["W", "2a", 0, 0, 0], ["Fe", "2b", 0, 0, 0.5], ["Ni", "4d", 0, 0.5, 0.25]], "relaxed_in": "r²SCAN", "before_relaxation": {"source": "a calculated one from the Alexandria database", "space_group": "I4/mmm", "cell": {"a": 3.565, "c": 7.574}, "sites": [["W", "2a", 0, 0, 0], ["Fe", "2b", 0, 0, 0.5], ["Ni", "4d", 0, 0.5, 0.25]]}}, "run_times": {"relaxation_and_ground_state": ["The learned potential PET-OMat, first guess at the structure, which DFT may not use (4 atoms): 12 s on 4 vCPUs (AMD EPYC).", "r²SCAN single point, 2 runs (4 atoms, spin-polarised): 11 s (200 k-points) and 18 s (972 k-points, light settings) on 4 vCPUs (AMD EPYC).", "r²SCAN relaxation (4 atoms, 864 k-points, spin-polarised, 9 steps): 23 s on 4 vCPUs (AMD EPYC).", "r²SCAN relaxation, 5 runs (spin-polarised): from 15 s (4 atoms, 4,500 k-points, 5 steps) to 37 s (16 atoms, 200 k-points, 6 steps) on 16 vCPUs (AMD EPYC), summing to 2.1 min.", "r²SCAN single point, 6 runs (light settings): from 5 s (4 atoms, 972 k-points) to 25 s (16 atoms, 243 k-points, spin-polarised) on 4 vCPUs (AMD EPYC), summing to 76 s.", "r²SCAN single point, 6 runs (spin-polarised): from 8 s (8 atoms, 512 k-points, light settings) to 95 s (16 atoms, 1,200 k-points) on 16 vCPUs (AMD EPYC), summing to 2.8 min.", "r²SCAN single point with band energies (4 atoms, 4,800 k-points, bands at 392 k-points, spin-polarised): 13 s on 16 vCPUs (AMD EPYC).", "r²SCAN single point with density of states (4 atoms, 3,456 k-points, spin-polarised): 9 s on 16 vCPUs (AMD EPYC).", "r²SCAN+SOC single point with density of states (4 atoms, 3,456 k-points): 29 s on 16 vCPUs (AMD EPYC).", "Together these used 1.7 vCPU-hours."]}}